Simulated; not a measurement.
{"formula": "K2ZnSi2O6", "space_group": "C222_1", "property": "spin–orbit splittings at the band edges", "method": {"name": "r²SCAN with spin–orbit coupling", "program": "dft", "known_error": "In our tests on 11 semiconductors with no atom heavier than tellurium, r²SCAN's split-off energies were typically 5% under the measured ones (in Carrier and Wei, arXiv:cond-mat/0403409), while its gaps are usually too narrow, and its spin splittings have had only one test against measurement (Sakano et al., arXiv:1205.3005)."}, "notes": ["The bands, and so the gap, were made self-consistent with spin–orbit coupling, with no atom moved.", "Coordinates of k are in the reciprocal axes of the conventional cell.", "The remaining notes are on the crystal's structure and ground state.", "The gap in r²SCAN is typically 20 to 30% too narrow, by our tests."], "values": {"r²SCAN_gap_without_the_coupling_eV": 4.69, "r²SCAN_gap_with_the_coupling_eV": 4.69, "valence_top_at": "zone-boundary point k = (0, 1, 0)", "conduction_bottom_at": "Γ", "valence_spin_splitting_meV": 0, "valence_spin_splitting_coefficient_α_eV_Å": "under 0.05", "conduction_spin_splitting_meV": 0, "conduction_spin_splitting_coefficient_α_eV_Å": "under 0.05"}, "structure": {"cell": {"a": 6.297, "b": 9.543, "c": 10.438}, "sites": [["K", "8c", 0.1089, 0.1736, 0.4248], ["Zn", "4b", 0, 0.8057, 0.25], ["Si", "8c", 0.1528, 0.4835, 0.637], ["O", "4a", 0.4844, 0, 0], ["O", "4b", 0, 0.451, 0.25], ["O", "8c", 0.1385, 0.0794, 0.8765], ["O", "8c", 0.2006, 0.3208, 0.6644]], "relaxed_in": "r²SCAN", "starting_structure": "a measured one from the Crystallography Open Database"}, "ground_state": {"method": "r²SCAN", "program": "dft", "energy_above_hull_meV_per_atom": 0, "magnetic_order": "none"}, "notes_on_the_results": {"notes": ["Without the coupling, neither edge is a threefold level that lies clear of the other bands, so no split-off energy is given.", "Spins at the valence edge: the band's two branches lie within 1 meV of each other. Near the zone-boundary point k = (0, 1, 0) they have no splitting that is linear in k, or one with a coefficient under 0.05 eV Å. The fit gives about 0.013, which is too small to be resolved here.", "Spins at the conduction edge: the band's two branches lie within 1 meV of each other. Near Γ they have no splitting that is linear in k, or one with a coefficient under 0.05 eV Å."]}, "run_times": {"this_property": ["r²SCAN+SOC single point with band energies (22 atoms, 32 k-points, with a search for the band edges over many further k-points): 73 s on 16 vCPUs (AMD EPYC)."]}}